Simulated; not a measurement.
{"formula": "BiCu3O2(SeO3)2Cl", "space_group": "Pmn2_1", "property": "the electronic and static permittivities, Born charges and optical vibrations at Γ", "method": {"name": "the dielectric response, starting from the crystal as relaxed in PBEsol", "program": "our DFT code", "run_in": "PBEsol", "as_run": ["Our DFT code calculated the response to a field and the vibrations at Γ by perturbation theory in PBEsol, for the relaxed crystal, in its magnetic order."], "by_quantity": ["birefringence: PBEsol, of the electrons alone, at long wavelengths; in size", "refractive index: PBEsol, of the electrons alone, at long wavelengths"], "in_general": "Perturbation theory gives the electronic permittivity and, except in most magnets, the Born charges. Where it can't take the ground state's functional, another stands in. Harmonic vibrations give the ions' part. Against measurements, r²SCAN's electronic permittivity was typically 5% off (HSE06's 2%), at worst 31% high or 66% low, and the top frequency 3%. Across 120 crystals, r²SCAN's static permittivity was typically 4% off below 20, and 21% above. Our DFT code gives the electrons' response and force constants. A repeat uses VASP. Our own scripts take slopes where runs give only forces or Berry phases, impose symmetry and sum rules, find the modes, and apply Gonze and Lee's formulas."}, "notes": ["Our DFT code calculated the response to a field and the vibrations at Γ by perturbation theory in PBEsol, for the relaxed crystal, in its magnetic order."], "caution": "Some of these results are doubtful; see the notes after them.", "values": {"electronic_permittivity": 7.41, "static_permittivity": null, "refractive_index": 2.722, "birefringence": 0.6, "lowest_optical_vibration_at_Γ_in_cm⁻¹": 29, "highest_vibration_at_Γ_without_the_longitudinal_shift_in_cm⁻¹": 791, "highest_vibration_at_Γ_with_the_longitudinal_shift_in_cm⁻¹": 791}, "structure": {"cell": {"a": 6.312, "b": 7.216, "c": 9.678}, "sites": [["Bi", "2a", 0, 0.2483, 0], ["Cu", "2a", 0, 0.7935, 0.0019], ["Cu", "4b", 0.2402, 0.0111, 0.2608], ["Se", "2a", 0, 0.6061, 0.6946], ["Se", "2a", 0, 0.6095, 0.3064], ["Cl", "2a", 0, 0.1511, 0.462], ["O", "2a", 0, 0.5874, 0.1312], ["O", "2a", 0, 0.5873, 0.8696], ["O", "2a", 0, 0.987, 0.8671], ["O", "2a", 0, 0.9894, 0.1378], ["O", "4b", 0.2111, 0.7534, 0.666], ["O", "4b", 0.2141, 0.7558, 0.3312]], "relaxed_in": "PBEsol", "starting_structure": "a measured one from the Crystallography Open Database"}, "notes_on_the_results": {"notes": ["Electronic permittivity ε∞, with the ions held: 7.56 along a, 5.72 along b and 8.95 along c, with a mean of 7.41. Well below the gap and above the vibrations, the mean gives a refractive index of 2.722, and the birefringence is 0.600. Light that passes straight through the layers has indices of 2.749 and 2.992, which differ by 0.242. In PBEsol, whose gaps are usually too narrow, the least direct gap is only 0.59 eV, and spin–orbit coupling is left out, so the index and the figures that follow from it may be far off.", "Born charges in e, as means over directions, with their range over an element's sites: Bi +4.95, Cu +1.59, Se +2.73 to +2.76, Cl −1.50, O −1.86 to −1.43.", "The static permittivity is too unsure to count as a result. It rests on a polar vibration so soft, at 30 cm⁻¹, that a small error in the forces would change it by more than a fifth. As calculated, the static permittivity would be 42.4 along a, 11.5 along b and 18.7 along c, with a mean of 24.2. The polar vibrations' mean frequency, weighted by what each adds and taken over inverse squares, is only roughly 42 cm⁻¹.", "Optical vibrations at Γ, without the longitudinal shift, run from 29 to 791 cm⁻¹, and number 87. The lowest one's kinetic energy is 37% Cu, 36% Cl, 16% O and 11% Se, and the highest one's 90% O and 10% Se. With the field that a long polar wave brings, the highest frequency in any direction is 791 cm⁻¹."], "on_the_method": {"caveats": ["In PBEsol, whose gaps are usually too narrow, the least direct gap is only 0.59 eV, and spin–orbit coupling is left out, so the index and the figures that follow from it may be far off.", "The static permittivity is too unsure to count as a result. It rests on a polar vibration so soft, at 30 cm⁻¹, that a small error in the forces would change it by more than a fifth."]}}, "run_times": {"this_calculation": ["Our DFT code, PBEsol DFPT Γ-point phonons, permittivity and Born charges with their ground state (60 atoms, 48 k-points, 192-point k-mesh for the field's response in a reduced basis, spin-polarised): 12 h on 32 vCPUs (AMD EPYC)."]}}